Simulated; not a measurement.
{"formula": "Zr4CN", "space_group": "Imma", "property": "surface energy and work function", "of": {"face": "(1 0 1)", "termination": "half a plane of C, with 4 Zr at 1.40 Å beneath it as cut"}, "method": {"name": "r²SCAN on a slab", "program": "dft", "known_error": "In our r²SCAN tests on four faces of Fe and Ni, work functions were 0.25 to 1.0 eV too low, and Fe's mean surface energy matched measurement; other magnets' are untested."}, "notes": ["The slab was started in the crystal's magnetic order, and no other was tried at the face.", "The surface stress is rough: in our test on one face of a metal, it went from 0.8 to 1.9 N/m with the mesh and the thickness.", "The cut leaves half of one plane on each side, and a face that ends in a whole plane can have very different values.", "The cut breaks 32.0 Zr–Zr (3.30 to 3.48 Å) and 8.0 Zr–C (2.28 to 2.29 Å) bonds per nm², for the two new faces together.", "The slab is bare and stoichiometric. A learned potential (PET-OMat) chose its cut and starting positions, from which r²SCAN relaxed it. A reconstruction may have been missed, and no other thickness was tried."], "caution": "Some of these results are doubtful; see the notes after them.", "values": {"surface_energy_J_per_m2": 2.19, "work_function_eV": 4.43, "tensile_surface_stress_averaged_over_directions_N_per_m": 0.6, "outer_atoms_move_out_from_slab_middle_A": {"C": -0.26}}, "structure": {"cell": {"a": 6.603, "b": 6.585, "c": 9.294}, "sites": [["Zr", "8h", 0, 0.0087, 0.2447], ["Zr", "8i", 0.2367, 0.25, 0.0049], ["C", "4c", 0.25, 0.25, 0.25], ["N", "4a", 0, 0, 0]], "relaxed_in": "r²SCAN", "starting_structure": "a calculated one from the Alexandria database", "slab": {"atoms": 48, "thickness_A": 10.8, "surface_cell": {"a": 6.58, "b": 11.4, "gamma": 90.0}}}, "ground_state": {"method": "r²SCAN", "program": "dft", "energy_above_hull_meV_per_atom": 42, "magnetic_order": "ferromagnetic", "kind_of_order_is_decided_in_this_method": false}, "notes_on_the_results": {"notes": ["The final run leaves forces of up to 0.37 eV/Å, so the slab isn't fully relaxed.", "The final run lies 0.02 J/m² above the end of the relaxation, so it may be in another state of its spins or orbitals, in which the atoms weren't relaxed.", "Another cut of this face gives 2.19 J/m², as the mean of its two sides.", "The remaining notes are on the crystal's structure and ground state.", "Another structure of this formula, one from Alexandria in space group I4_1md, lies 8 meV per atom below the crystal.", "The magnetic order is undecided, since the lowest states are too close to rank with confidence. DFT often gives a metal weak moments that the real one lacks, so this one's may not be real."]}, "run_times": {"this_property": ["The learned potential PET-OMat, first guess at the structure, which DFT may not use (12 atoms): 9 s on 4 vCPUs (Intel Xeon).", "The learned potential PET-OMat, screening and relaxations of candidate slabs, 3 runs (at most 96 atoms): from 40 s (1 face) to 4.4 min (12 faces) on 16 vCPUs (AMD EPYC), summing to 5.8 min.", "r²SCAN relaxation in a fixed cell, 5 runs (spin-polarised, cell with vacuum): from 67 s (24 atoms, 36 k-points, 5 steps) to 5.7 min (48 atoms, 24 k-points, 7 steps) on 16 vCPUs, summing to 14 min.", "r²SCAN single point, 10 runs (spin-polarised): from 43 s (12 atoms, 1,053 k-points) to 7.8 min (48 atoms, 45 k-points, cell with vacuum) on 16 vCPUs, summing to 32 min.", "Together these used 14 vCPU-hours.", "These runs were for 5 cuts of its faces together."]}}